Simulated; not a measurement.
{"formula": "CsK2BP2", "space_group": "C2/c", "property": "band gap", "method": {"name": "HSE06, without phonons or spin–orbit coupling, but for the values that name the coupling", "program": "dft", "known_error": "In our tests on 150 semiconductors to which it gave 1 to 4 eV, HSE06 missed the measured gap by 0.3 eV on average, and was up to about 1 eV too narrow in ionic ones."}, "notes": ["Coordinates of k are in the reciprocal axes of the conventional cell."], "structure": {"cell": {"a": 10.028, "b": 8.681, "c": 9.105, "beta": 109.54}, "sites": [["Cs", "4e", 0, 0.1622, 0.25], ["K", "8f", 0.205, 0.4547, 0.9843], ["B", "4e", 0, 0.7701, 0.25], ["P", "8f", 0.1339, 0.2313, 0.6632]], "relaxed_in": "r²SCAN+rVV10", "starting_structure": "a calculated one from the Open Quantum Materials Database"}, "values": {"band_gap_eV": 2.39, "gap_type": "indirect", "valence_top_at": "zone-boundary point k = (1, 0, 0)", "conduction_bottom_at": "Γ", "least_direct_gap_eV": 2.83, "least_direct_gap_at": "zone-boundary point k = (1, 0, 0)", "band_gap_with_spin_orbit_eV": 2.39}, "ground_state": {"method": "r²SCAN+rVV10", "program": "dft", "energy_above_hull_meV_per_atom": 10, "band_gap_eV": 2.04, "magnetic_order": "none"}, "notes_on_the_results": {"notes": ["Spin–orbit coupling doesn't change the gap in r²SCAN on this structure, and so is taken not to change HSE06's."]}, "run_times": {"this_property": ["HSE06 single point with band energies (12 atoms, 30 k-points, bands at 8 k-points): 34 s on 16 vCPUs (Intel Xeon).", "r²SCAN single point (12 atoms, 30 k-points): 6 s on 4 vCPUs (AMD EPYC).", "r²SCAN single point (12 atoms, 128 k-points): 7 s on 16 vCPUs (Intel Xeon).", "r²SCAN single point with band energies (12 atoms, 30 k-points, bands at 78 k-points): 15 s on 16 vCPUs (Intel Xeon).", "r²SCAN single point with band energies, 2 runs (12 atoms, 30 k-points): 9 s (bands at 20 k-points) and 9 s (bands at 9 k-points) on 4 vCPUs (AMD EPYC).", "r²SCAN+SOC single point with band energies (12 atoms, 30 k-points, with a search for the band edges over many further k-points): 16 s on 16 vCPUs (Intel Xeon).", "Together these used 21 vCPU-minutes.", "Of these, the runs added for a study of the band edges with spin–orbit coupling (methods run: r²SCAN, r²SCAN+SOC) used 12 vCPU-minutes.", "A calculation may also rest on runs that weren't added for it."]}}